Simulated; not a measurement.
{"formula": "Ni2Ge(BO3)2", "space_group": "R-3", "property": "magnetic ordering temperature, exchange couplings and magnons", "method": {"name": "r²SCAN+U+rVV10 (U = 2.4 eV on Ni) fit to collinear orders' energies, with a classical Monte Carlo", "program": "The DFT code and UppASD 6.0.2", "known_error": "On oxides and fluorides with a U it was mostly too low, and came within a quarter of the measured ordering temperature for 7 of 9 in our first test but only 1 of 11 in a second, where it gave 0.1 to 2 times the measured one, and it was far too high for a ferromagnetic iodide."}, "notes": ["These values belong to the calculated collinear order, which may well not be the real one, and another order would have others.", "The couplings are from the energies of collinear orders, with the relaxed crystal held. 25 runs were made, in cells of up to 44 atoms. The k-meshes have 24 to 48 points.", "The model leaves out anisotropy, which can hold a collinear order against a small gain.", "The Curie–Weiss temperature is much rougher than an ordering temperature, and can have the wrong sign where couplings compete.", "A coupling's neighbours are the number of such pairs that an atom of its first site has, on average.", "With the same couplings, quantum spins S would have mean-field and Curie–Weiss temperatures (S + 1)/S times as large as these classical ones.", "With a U the couplings and magnons may still be too strong. Classical spins order too low, which can hide that in the temperature.", "The remaining notes are on the crystal's structure and ground state.", "In our tests on oxides of divalent Mn or Ni, the gap in r²SCAN with a U was mostly too narrow, by up to 1.8 eV.", "r²SCAN+U+rVV10 can choose the wrong magnetic order, or give one to a crystal that really has none."], "caution": "Some of these results are doubtful; see the notes after them.", "structure": {"cell": {"a": 4.733, "c": 17.19}, "sites": [["Ni", "6c", 0, 0, 0.1744], ["Ge", "3a", 0, 0, 0], ["B", "6c", 0, 0, 0.4272], ["O", "18f", 0.0104, 0.2978, 0.5714]], "relaxed_in": "r²SCAN+U+rVV10 (U = 2.4 eV on Ni)", "starting_structure": "a calculated one from the Alexandria database"}, "values": {"neel_temperature_K": null, "mean_field_temperature_K": null, "curie_weiss_temperature_K": -35, "model_keeps_the_order": false, "magnon_bandwidth_meV": null, "mean_spins_with_what_they_induce_μB": {"Ni": 2.0}, "chief_couplings": [{"pair": "Ni–Ni", "distance_Å": 2.75, "neighbours": 1, "spins": "opposed", "J_meV": 0.59}, {"pair": "Ni–Ni", "distance_Å": 2.75, "neighbours": 2, "spins": "opposed", "J_meV": 0.56}, {"pair": "Ni–Ni", "distance_Å": 4.73, "neighbours": 6, "spins": "parallel", "J_meV": 0.22}, {"pair": "Ni–Ni", "distance_Å": 5.47, "neighbours": 1, "spins": "opposed", "J_meV": -7.98}, {"pair": "Ni–Ni", "distance_Å": 5.47, "neighbours": 1, "spins": "opposed", "J_meV": -3.88}, {"pair": "Ni–Ni", "distance_Å": 6.0, "neighbours": 1, "spins": "opposed", "J_meV": -0.11}, {"pair": "Ni–Ni", "distance_Å": 6.11, "neighbours": 3, "spins": "opposed", "J_meV": -0.04}, {"pair": "Ni–Ni", "distance_Å": 7.24, "neighbours": 1, "spins": "opposed", "J_meV": -0.03}]}, "ground_state": {"method": "r²SCAN+U+rVV10", "program": "dft", "energy_above_hull_meV_per_atom": 237, "magnetic_order": "antiferromagnetic"}, "notes_on_the_results": {"notes": ["They are fitted to E = −Σ J e·e over pairs of unit vectors, so a positive J favours parallel spins. There are 16 couplings, out to 7.2 Å, which take in those of longer bonds. Of the couplings, 3 are too small to tell from none, and taken as none. The fit has no separate term for 6 bonds within that reach, the shortest at 5.47 Å, so their couplings are either missing or taken in by others. The fit misses the energies by 0.02 meV per spin, where those energies span 12 meV per spin.", "All of one atom's couplings add up to: Ni +11.7 meV. In such a sum each counts as positive where it favours this order. In the model, parallel spins lie 10 meV per spin above this order, with the structure held.", "Cooled in UppASD, the model ends in a spiral or canted state, 0.21 meV per spin below this order. That gain is 3.5% of the cooled state's energy. In that state the Ni–Ni pairs at 2.75 Å that are opposed in this order have a mean cosine of +0.34, and the Ni–Ni pairs at 4.73 Å that are parallel in this order have a mean cosine of −0.33.", "In a classical Monte Carlo (UppASD) the cooled state orders at 8.7 K, against 47 K in mean field. Since that state isn't the collinear order that was calculated, neither of its temperatures is given as a value. In one direction its order has next to no stiffness, since its layers or chains are hardly coupled or since couplings cancel, and a lone layer or chain of such spins never quite orders. So the Monte Carlo's figure is only an estimate: the temperature at which the order spreads across the finite sample that was simulated, or across one of its layers. Whether and where the real crystal orders would depend on its anisotropy and on quantum fluctuations, which are left out.", "The remaining notes are on the crystal's structure and ground state.", "The crystal's relaxation began in space group P-3 with 11 atoms in the primitive cell, and didn't keep that symmetry.", "The lowest calculated mixture of competing phases rests on the fitted energy of Ni, with which that metal's compounds are usually off by 0.1 eV for each of its atoms, and seldom by over 0.3. Alloys and other metal-rich compounds of Ni are left out in r²SCAN+U+rVV10, and one of them might lower the mixture."]}, "run_times": {"this_property": ["r²SCAN+U+rVV10 single point, 25 runs (spin-polarised): from 11 s (22 atoms, 48 k-points) to 30 s (44 atoms, 24 k-points) on 16 vCPUs (AMD EPYC), summing to 7.5 min.", "UppASD, classical Heisenberg Monte Carlo temperature scan with the model's ground state (4 spins and 32 couplings per cell, supercells of some thousands of spins): 55 s on 16 vCPUs (AMD EPYC).", "Together these used 2.2 vCPU-hours."]}}